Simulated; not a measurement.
{"formula": "Zr4Ag5", "space_group": "I4/mmm", "property": "relaxed structure and formation energy", "method": {"name": "r²SCAN", "program": "dft", "known_error": "On alloys and other crystals with few anions or none in our tests, it missed measured formation enthalpies by 0.05 eV per atom and volumes by 1.5% on average. Its competing phases and elements may have used any of our builds. Put on one zero, their energies agreed within 0.13 meV per atom in nine of ten, but about one magnetic run in fifty ended in another state."}, "notes": ["A learned potential took the relaxation's first steps, and DFT finished it. No distortion of lower symmetry was looked for, except any that an order of spins or orbitals brings, so the crystal may be unstable against one.", "The hull is built from a list of measured and predicted phases of these elements, in the same method. Most of those were relaxed by a learned potential and then loosely by DFT, which in a few left the potential's cell as it was.", "In our tests the cohesive energies of 22 transition metals missed by 0.4 eV per atom on average, and a compound carries its elements' errors in proportion.", "The states at the Fermi level are averaged over about 0.1 eV.", "A label such as Ag1 counts that element's sites, in the structure's order.", "The formation energy is relative to ω-Zr (lower in r²SCAN than its usual form) and fcc Ag.", "Our list of phases has no other structure of this formula, so none was compared."], "values": {"formation_energy_eV_per_atom": 0.011, "energy_above_hull_meV_per_atom": 120, "cohesive_energy_eV_per_atom": 4.11, "band_gap_eV": 0.0, "states_at_fermi_level_per_eV_per_atom": 0.65, "unenhanced_sommerfeld_coefficient_mJ_per_K2_per_mol_of_atoms": 1.54, "density_g_per_cm3": 8.36, "volume_Å3_per_atom": 19.97, "magnetic_order": "none", "dimensions_of_bonding": 3, "is_polar": false, "nearest_neighbours_Å": {"Zr–Ag": 2.92}, "neighbours": {"Zr": "7 Ag (1 at 2.92, 2 at 2.97 and 4 at 3.06 Å) and 5 Zr (1 at 3.07 and 4 at 3.14 Å) [cuboctahedron]", "Ag1": "4 Zr at 2.92 Å and 8 Ag at 3.09 Å [cuboctahedron]", "Ag2": "6 Zr (2 at 2.97 and 4 at 3.06 Å) and 6 Ag (2 at 2.97, 2 at 3.08 and 2 at 3.09 Å) [cuboctahedron]"}, "lowest_mixture_of_other_formulas": [{"formula": "ZrAg", "space_group": "P4/nmm", "share_of_atoms": 0.889, "formation_energy_eV_per_atom": -0.123, "structure_is_from": "the Materials Project"}, {"formula": "Ag", "share_of_atoms": 0.111}], "energy_above_that_mixture_meV_per_atom": 120}, "structure": {"cell": {"a": 8.905, "c": 4.532}, "sites": [["Zr", "8i", 0.3276, 0, 0], ["Ag", "2a", 0, 0, 0], ["Ag", "8h", 0.333, 0.333, 0]], "relaxed_in": "r²SCAN", "before_relaxation": {"source": "a calculated one from the Alexandria database", "space_group": "I4/mmm", "cell": {"a": 9.061, "c": 4.467}, "sites": [["Zr", "8i", 0.33, 0, 0], ["Ag", "2a", 0, 0, 0], ["Ag", "8h", 0.333, 0.333, 0]]}}, "notes_on_the_results": {"notes": ["No lower state came from starting with parallel or opposed spins."]}, "run_times": {"relaxation_and_ground_state": ["The learned potential PET-MAD, first guess at the structure, which DFT may not use (9 atoms): 11 s on 4 vCPUs (AMD EPYC).", "r²SCAN single point, 11 runs: from 5 s (9 atoms, 180 k-points, light settings) to 29 s (9 atoms, 180 k-points, spin-polarised, light settings) on 4 vCPUs (Intel Xeon), summing to 2.9 min.", "r²SCAN single point (18 atoms, 96 k-points, spin-polarised, light settings): 65 s on 16 vCPUs (Intel Xeon).", "r²SCAN relaxation (9 atoms, 320 k-points, 6 steps): 17 s on 16 vCPUs (Intel Xeon).", "r²SCAN single point with band energies (9 atoms, 320 k-points, bands at 140 k-points): 13 s on 16 vCPUs (Intel Xeon).", "Together these used 38 vCPU-minutes."]}}